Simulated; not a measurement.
{"formula": "LiLa2OsO6", "space_group": "P2_1/c", "property": "band gap and magnetic moments under pressure", "method": {"name": "r²SCAN, from cells of slightly less and more volume with the shape and atoms relaxed, at 0 K", "program": "dft", "known_error": "In our tests of r²SCAN on nine mostly stiff crystals without moments, the gap's dE/d ln V was on average 1.0 eV from the measured one and its dE/dP 7 meV per GPa, though a soft crystal's error per GPa can be many times that, and those tests say nothing of a magnet's slopes."}, "notes": ["The slopes leave out spin–orbit coupling, which can change them.", "The remaining notes are on the crystal's structure and ground state.", "With spin–orbit coupling a gap in r²SCAN is usually too narrow, so it needn't be nearer the real one than the gap without.", "The magnetic orders were compared without spin–orbit coupling, which is strong on Os, and can change which is lowest.", "r²SCAN can choose the wrong magnetic order, or give one to a crystal that really has none."], "caution": "The crystal's structure or ground state is in some doubt; see the notes after the results.", "values": {"gap_slope_with_pressure_meV_per_GPa": -19.5, "gap_slope_with_log_volume_eV": 2.0, "least_direct_gap_slope_with_log_volume_eV": 2.0, "log_moment_slope_with_log_volume": 0.16, "hydrostatic_bulk_modulus_GPa": 103}, "structure": {"cell": {"a": 5.562, "b": 5.674, "c": 9.628, "beta": 125.14}, "sites": [["Li", "2a", 0, 0, 0], ["La", "4e", 0.2396, 0.0479, 0.7489], ["Os", "2d", 0.5, 0, 0.5], ["O", "4e", 0.1745, 0.1979, 0.4578], ["O", "4e", 0.2596, 0.7179, 0.455], ["O", "4e", 0.3399, 0.0208, 0.2578]], "relaxed_in": "r²SCAN", "starting_structure": "a calculated one from the Materials Project"}, "ground_state": {"method": "r²SCAN", "program": "dft", "energy_above_hull_meV_per_atom": 0, "band_gap_eV": 1.18, "band_gap_with_spin_orbit_eV": 1.07, "magnetic_order": "antiferromagnetic"}, "notes_on_the_results": {"notes": ["With 2% less and more volume (steps of 0.02 in ln V), and the shape and atoms relaxed, in the same magnetic order, the pressure changes by +2.14 and −1.96 GPa, which is a bulk modulus of 103 GPa. Each 1% of volume changes a by 0.18%, b by 0.60% and c by 0.20%, and the angles too.", "The r²SCAN gap changes by −41 meV when squeezed and by +39 meV when stretched, so dE/d ln V is 2.00 eV and dE/dP is −19.5 meV per GPa.", "The gap stays direct, so the least direct gap has nearly the same slope.", "The integral of the spin density's size, which is 0.30 μB per atom, changes by −0.34% when squeezed and by +0.30% when stretched, so d ln m/d ln V is 0.16.", "The remaining notes are on the crystal's structure and ground state.", "The ground state's band edges weren't searched for again with spin–orbit coupling, so its gap with that may be too wide.", "Without a U, the gap in r²SCAN of a compound with moments on an open d shell can be several times too narrow."]}, "run_times": {"this_property": ["r²SCAN relaxation in a fixed cell, 9 runs (40 atoms, 90 k-points, spin-polarised): from 40 s (1 step) to 2.1 min (5 steps) on 16 vCPUs (AMD EPYC), summing to 13 min.", "r²SCAN single point with band energies, 3 runs (40 atoms, 90 k-points, bands at 56 k-points, spin-polarised): 64 to 81 s each on 16 vCPUs (AMD EPYC), summing to 3.7 min.", "Together these used 4.5 vCPU-hours."]}}